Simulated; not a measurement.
{"fragment": "Al(CH2CHCH2)I", "formula": "AlC3H5I", "face": "Ni₂Al₃(10-11)", "about": "Part of a network of reactions for the thermal atomic layer deposition of Ni2Al3 on itself. The slab was cut from the crystal at rev-vdW-DF2's lattice (a = 4.023, c = 4.895 Å), and is 8.5 Å thick, with its lowest 56% of atoms held and Al outermost. In rev-vdW-DF2 it had the lowest surface energy of 27 endings of 9 low-index faces that aren't polar, each in its smallest cell, at chemical potentials midway between those of the film's equilibria with its two neighbouring solids. In rev-vdW-DF2's tests of this slab with Cl, CO and an adatom, a finer k-mesh than the energies' moved an energy of adsorption by up to 0.01 eV (0.9%), a wider cell (where the site was the same) by 0.01 eV (0.9%), and more held layers by 0.04 eV (2.9%), where the percentages are of those energies' mean size.", "method": "Plane-wave PAW DFT. rev-vdW-DF2 made the structures and vibrations, from starts that learned potentials proposed, and r²SCAN+rVV10, optB88-vdW and RPBE are single points on those structures. optB88-vdW is close kin to rev-vdW-DF2, so their agreement shows little, and RPBE has no dispersion, so it binds large fragments too weakly. A star marks what is adsorbed. Each fragment is alone in its cell on a clean face, where a film that grows is crowded and rough. Energies are electronic, with no zero-point energy unless they say so. The slab is Al60Ni30, with its lowest 50 atoms held, in a cell of 1.21 nm² by 25 Å, with a dipole correction. Its k-mesh is 2×2 shifted for structures and 3×3 for energies, which are extrapolated from a Gaussian smearing of 0.2 eV. Each energy had a search for lower electronic states. rev-vdW-DF2's also tested for a magnet, and the other methods have spin only where it found one. Free molecules and solids were relaxed in rev-vdW-DF2 too, in cells and meshes of their own, and each method has one cutoff for them and the slab. Atoms count as bonded within 1.22 times the sum of their covalent radii plus 0.1 Å, and hollows of different stacking aren't told apart. Wavenumbers are with the slab held still, so by the reduced mass the stretch of a bond to one of its atoms is too low, by up to about half where that atom is much the lighter.", "search": "The learned potential PET-MAD relaxed 112 starts, which were made by docking it at random sites. It then tried 96 changes to the lowest. Another learned potential relaxed 144 more starts. DFT relaxed 5 of the proposed structures.", "known_errors": ["Against 9 binding energies of H, O and small molecules on Ru, Rh and Ir, derived from measurements, the mean absolute error was 0.33 eV (29% of the mean size) in rev-vdW-DF2, 0.49 (43%) in r²SCAN+rVV10, 0.33 (29%) in optB88-vdW and 0.29 (25%) in RPBE. In rev-vdW-DF2, all of them were too strong. RPBE's error is mostly that of NH₃ and two alkanes, which it binds too weakly or not at all. In rev-vdW-DF2, 7 differences between them of over 0.2 eV (0.61 on average) were 25% off, and 100% had the right sign. So rev-vdW-DF2 missed our pass mark (0.2 eV and 25%, with differences under 50% off and 85% right in sign). Trends between faces are barely tested. No measured case had a halogen, a precursor or a large ligand, or was on Mo or a compound.", "In all 26 whole reactions that were checked against tabulated enthalpies (of metal halides, carbonyls and RuO₄), all four methods put the way from the gaseous precursor to the film too far uphill, by a mean 1.6 to 1.9 eV a molecule (47% to 57% of the mean size). Their spread doesn't show this error, and how it's shared among the steps is unknown.", "A random 75 early fragments were searched again, about three times as hard and from another seed. In rev-vdW-DF2 that found a state over 0.1 eV lower (3% of a mean formation energy) in 6 of them, by at most 0.8 eV. The larger ones among them had had about 50 to 65 starts on PET-MAD, where later ones have 112."], "first_starts_that_became_something_else_on_PET-MAD": {"Al(CH2CHCH2)* + I*": 30}, "formation_energy_eV": {"reaction": "Al(solid) + 3 CH4(g) + HI(g) → Al(CH2CHCH2)I* + 4 H2(g)", "rev-vdW-DF2": 0.02, "r²SCAN+rVV10": 0.24, "optB88-vdW": -0.2, "RPBE": 1.26, "range": "1.46 eV, 340% of their mean size (0.44 eV without RPBE)", "signs": "differ"}, "in_rev-vdW-DF2": {"bonded": "Al to 4 Al; C to 1 Al (×2); I to 1 Al", "bonds_to_the_slab_Å": {"Al1–Al(s)": [2.69, 2.71, 2.71, 2.82], "C2–Al(s)": [2.04], "C5–Al(s)": [2.11], "I10–Al(s)": [2.77]}, "own_bonds_Å": {"Al1–C5": 2.54, "C2–C5": 1.53, "Al1–C7": 1.97, "C5–C7": 1.54, "Al1–I10": 2.85}, "bader_charge_e": -1.63, "bader_charges_e": {"Al1": 1.02, "C2": -0.62, "C5": -0.59, "C7": -0.64, "I10": -0.74}, "work_function_eV": {"clean": 3.87, "with_it": 4.19}, "largest_move_of_a_slab_atom_Å": 0.44, "poses_and_their_eV_above_it_on_the_structures_mesh": [["Al to 4 Al; C to 1 Al (×2); I to 1 Al", 0.0], ["Al to 2 Al; C to 1 Al (×2); I to 1 Al", 0.34], ["Al to 2 Al; C to 1 Al (×2); I to 1 Al", 0.4], ["Al to 2 Al; C to 1 Al; I to 1 Al", 0.47]], "structure_Å": "Al1 0.00 0.00 2.00; C2 -0.27 -3.59 2.15; H3 0.79 -3.37 2.37; H4 -0.61 -4.29 2.94; C5 -1.07 -2.29 2.20; H6 -2.16 -2.52 2.26; C7 -0.68 -1.30 3.31; H8 -1.54 -0.91 3.87; H9 0.06 -1.71 4.01; I10 1.41 2.35 2.79; Al(s) 1.63 -0.92 0.06; Al(s) -1.65 1.04 0.11; Al(s) 1.03 1.80 0.10; Al(s) -1.08 -1.69 0.18; Al(s) -0.30 -4.41 0.29"}, "doubts": ["Some of these results are doubtful; see the notes after them."], "notes_on_the_results": {"doubts": ["In DFT 1 of its 5 starts didn't stay whole, and the lowest of those became Al(CH2CHCH2)* + I*, so this minimum may be a high and short-lived one, whose energy is no guide to how strongly the face binds it."]}, "run_times": ["a search for a fragment's poses with the learned potential PET-MAD (100 atoms): 822 s on 16 vCPUs (AMD EPYC).", "relaxations with a learned potential, and not DFT (100 atoms): 37 s on one shared H100.", "rev-vdW-DF2 relaxation of a slab, 6 runs (90 to 100 atoms): 31 to 267 s each on 16 vCPUs (AMD EPYC, Intel Xeon).", "rev-vdW-DF2 single point on a slab, with a search for lower electronic states, 3 runs (90 to 100 atoms): 43 to 650 s each on 16 vCPUs (Intel Xeon).", "r²SCAN+rVV10 single point on a slab, with a search for lower electronic states, 2 runs (90 to 100 atoms): 135 to 326 s each on 16 vCPUs (AMD EPYC, Intel Xeon).", "optB88-vdW single point on a slab, with a search for lower electronic states, 2 runs (90 to 100 atoms): 32 to 46 s each on 16 vCPUs (AMD EPYC).", "RPBE single point on a slab, with a search for lower electronic states, 2 runs (90 to 100 atoms): 33 to 42 s each on 16 vCPUs (AMD EPYC).", "rev-vdW-DF2 force constants of an adsorbate by finite differences in the DFT code, 2 runs (100 atoms): 504 to 852 s each on 16 vCPUs (AMD EPYC, Intel Xeon)."]}